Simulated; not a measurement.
{"material": "amorphous SiO₂/largely crystalline HfO₂ with an oxide layer of Ga, at 3.6×10¹⁴ cations/cm²", "family": "thinner and thicker dipole layers between amorphous silica and largely crystalline hafnia", "design": {"dopant": "Ga", "codopant": null, "share": 50, "cations": 4}, "added_cations_1e14_per_cm2": {"Ga": 3.63}, "method": "Learned potentials made this structure. NEP89 quenched the two films, and PET-MAD relaxed them, and then, with every mass set to 25 u, melted the middle of the stack at 5000 K, held it at 3200 K for 4.5 ps, cooled it to 1400 K in 9 ps and then to 100 K, and relaxed it. r²SCAN at 500 eV (PAW, Γ point, dipole correction) then relaxed it for up to 12 steps, towards 0.12 eV/Å. Atoms tagged 0 stayed where the potentials put them, and those tagged 2 moved as one body. The undoped stacks' and crystalline oxides' values were calculated beforehand in the DFT code, with the same PAW files. A threshold shift is the vacuum step of a blank, which is the same stack with a layer of HfO₂, less this stack's. The blank's layer has as many cations as this one. What HSE06 adds to the blank is taken from a blank with eight. No cell was tested for whether bonds still join the silica to the hafnia.", "check_against_measurements": "At this dose the method failed its check. With La, Al and Y, mean shifts from the blank were 0.165 V off, where predicting no shift gives 0.166, though the three came out in the measured order. From the stack with no layer, which wasn't the check's zero, they were 0.05 V off. The measured values were interpolated or scaled from other doses, and the other elements and quantities are unchecked at this one. No measured shift was compared for Ga.", "limits": "There is no silicon channel, gate metal or fixed charge, and the layer was put at the interface by hand. The potentials have no explicit long-range electrostatics. PET-MAD's energies favour large dipoles more than r²SCAN's do, so it probably exaggerates differences between layers. The slab's free faces can set its gap. The melt's height is fixed by an assumed volume for each oxide, which the added thickness mostly repeats.", "note": "This is one small glass. Its step scatters from glass to glass by 0.6 to 1.2 V, depending on the layer, so only the mean of many is a prediction. A state's shares are as the DFT code divides it among the atoms, and another division would give other shares.", "zero_of_the_shifts": "The blank only adds HfO₂ to HfO₂, which should shift nothing, yet its vacuum step lies 0.21 ± 0.05 V from that of the stack with no layer, for an unknown cause. So the zero of these shifts is unsure by about that much, and those from the blank were mostly more negative than the measured ones.", "threshold_shift_of_all_cells_V": {"mean": 0.1, "standard_error": 0.074, "cells": 126, "mean_from_the_stack_with_no_layer": 0.311}, "r2SCAN": {"vacuum_step_hafnia_less_silica_eV": -1.568, "slab_gap_eV": 3.988, "highest_filled_state_shares": {"Si": 0.0, "O": 0.94, "Hf": 0.05, "Ga": 0.01}, "lowest_empty_state_shares": {"Si": 0.0, "O": 0.42, "Hf": 0.5, "Ga": 0.08}, "threshold_shift_V": -0.295, "largest_force_left_eV_per_angstrom": 0.111, "dopants": {"Ga": {"effective_coordination_number": 4.26, "oxygen_bond_angstrom": 1.882, "share_of_its_oxygens_on_Si": 0.06, "share_of_its_oxygens_on_Hf": 0.94}}, "Si_O_Si_bridges": 43, "oxygens_on_one_Si": 10, "O_O_bonds": 0}, "structure_from_the_learned_potentials": {"cell_angstrom": [10.5, 10.5, 27.0], "elements": "Si O Si O O O O O O Si O O O O Si Si O Si O Si O O O O Si O Si Si O O Si O O Si Si Si O O O Si O Si O O O Si Si Si Si O O O O O O O O O O O Si Si O O Si O O Si O O O O Hf O O O O O O O O O O O Hf Hf Hf O Hf O O O O O Hf Hf O O Hf O Hf O O O Hf O O O O Hf Hf O O Hf O O O O Hf Hf O O Hf Hf O O Hf O O Hf O O O Hf Hf O O O Hf O Hf O Hf O Ga Ga O Ga O O O Ga O O", "tags": "1110101011001010111000011000011000001001101011011110011011100010000111001111212221121112122211122121222212112221222121112112111221111221122122221111111111", "positions_angstrom": [[5.688, 10.007, 10.778], [10.409, 0.861, 10.097], [2.982, 9.515, 11.482], [9.895, 1.526, 5.963], [6.534, 2.532, 11.946], [2.95, 8.216, 5.241], [4.125, 6.376, 13.868], [3.954, 6.67, 8.666], [7.856, 3.214, 14.048], [0.805, 1.28, 11.416], [7.539, 0.433, 5.194], [5.524, 9.154, 5.166], [1.24, 6.806, 11.793], [8.316, 4.594, 7.606], [8.191, 9.139, 11.248], [4.426, 3.384, 8.489], [3.439, 2.437, 13.947], [7.225, 4.416, 8.753], [1.705, 2.304, 10.456], [0.412, 2.685, 6.506], [1.203, 8.597, 7.152], [1.874, 0.763, 8.13], [1.94, 2.366, 6.09], [7.225, 5.688, 9.75], [8.206, 5.986, 10.989], [10.326, 4.081, 5.941], [7.068, 9.426, 5.636], [8.041, 10.284, 8.236], [0.317, 2.795, 8.135], [5.423, 8.722, 9.801], [5.398, 6.813, 14.794], [9.375, 7.399, 7.186], [2.1, 6.208, 6.735], [9.219, 7.242, 5.569], [4.06, 9.236, 5.896], [2.875, 1.327, 6.94], [0.271, 1.839, 12.843], [3.12, 4.274, 8.16], [8.546, 5.795, 5.244], [6.866, 3.77, 12.928], [6.785, 9.665, 11.908], [1.636, 7.568, 5.962], [8.087, 7.529, 11.383], [5.764, 4.244, 8.136], [7.443, 3.094, 9.662], [6.197, 2.351, 10.396], [8.265, 1.59, 6.072], [4.113, 8.283, 8.947], [0.534, 6.645, 10.352], [4.736, 2.983, 10.031], [8.008, 9.674, 9.727], [0.289, 7.352, 5.036], [3.415, 0.221, 5.897], [9.733, 5.675, 10.588], [2.898, 8.837, 9.97], [9.588, 9.929, 7.9], [7.692, 0.837, 18.343], [6.129, 0.816, 9.916], [9.474, 9.708, 12.002], [7.849, 1.303, 7.65], [10.303, 8.498, 7.95], [2.657, 5.803, 8.21], [1.503, 5.887, 9.311], [7.112, 9.356, 7.268], [8.732, 4.411, 6.063], [4.313, 8.902, 7.447], [8.168, 8.371, 5.035], [0.952, 1.697, 9.11], [1.821, 0.113, 11.956], [0.019, 7.977, 9.5], [4.19, 2.051, 7.586], [7.878, 3.098, 5.57], [2.013, 1.145, 14.27], [0.732, 10.05, 14.595], [1.271, 5.636, 17.801], [7.121, 8.746, 17.416], [0.674, 4.306, 21.964], [7.629, 5.967, 18.35], [4.175, 4.306, 21.964], [0.675, 9.555, 21.965], [9.427, 1.897, 19.955], [4.237, 0.794, 18.299], [6.939, 6.744, 14.345], [7.675, 9.554, 21.964], [2.159, 7.002, 13.615], [5.866, 5.212, 17.787], [7.963, 10.499, 16.404], [4.176, 9.555, 21.964], [1.064, 4.377, 16.286], [5.926, 9.872, 20.145], [5.924, 1.899, 19.955], [9.426, 9.872, 20.144], [5.107, 8.262, 15.457], [1.754, 7.749, 15.394], [9.489, 2.271, 14.538], [2.424, 8.404, 21.535], [4.172, 7.114, 21.902], [9.556, 9.317, 16.619], [9.426, 3.155, 21.537], [9.919, 4.374, 14.997], [4.176, 5.74, 20.434], [7.678, 4.305, 21.965], [7.678, 7.113, 21.905], [4.177, 1.865, 21.912], [9.044, 7.682, 17.834], [2.425, 4.624, 20.146], [3.206, 8.64, 17.527], [0.749, 0.571, 18.218], [9.426, 4.619, 20.142], [5.926, 3.154, 21.538], [9.426, 8.404, 21.536], [0.912, 2.36, 15.327], [0.676, 7.113, 21.909], [4.177, 0.493, 20.439], [2.42, 7.15, 19.951], [3.023, 8.565, 12.751], [0.676, 1.864, 21.91], [4.101, 5.928, 18.364], [8.807, 6.072, 14.501], [1.24, 9.278, 16.529], [2.427, 1.902, 19.957], [0.598, 8.076, 18.039], [3.914, 4.176, 14.747], [2.426, 3.156, 21.539], [2.104, 5.059, 14.6], [9.166, 6.507, 16.339], [2.425, 1.813, 17.696], [5.927, 4.622, 20.147], [5.926, 7.148, 19.953], [5.119, 9.252, 17.108], [8.602, 0.284, 14.475], [0.7, 3.094, 17.876], [5.517, 4.263, 13.57], [7.677, 0.49, 20.437], [0.675, 5.742, 20.435], [5.252, 5.594, 15.925], [2.576, 0.457, 16.149], [7.676, 1.863, 21.907], [0.677, 0.492, 20.438], [5.961, 3.335, 17.434], [7.678, 5.739, 20.435], [9.429, 7.147, 19.953], [5.926, 8.405, 21.535], [2.427, 9.876, 20.148], [9.828, 1.882, 18.087], [2.404, 7.052, 18.06], [5.933, 0.436, 16.387], [9.734, 9.394, 13.771], [7.802, 5.032, 12.288], [4.309, 10.438, 11.489], [8.977, 1.845, 16.471], [5.958, 1.649, 17.991], [9.864, 7.54, 13.838], [3.017, 3.441, 16.581]]}, "structure_after_r2SCAN": {"cell_angstrom": [10.5, 10.5, 27.0], "elements": "Si O Si O O O O O O Si O O O O Si Si O Si O Si O O O O Si O Si Si O O Si O O Si Si Si O O O Si O Si O O O Si Si Si Si O O O O O O O O O O O Si Si O O Si O O Si O O O O Hf O O O O O O O O O O O Hf Hf Hf O Hf O O O O O Hf Hf O O Hf O Hf O O O Hf O O O O Hf Hf O O Hf O O O O Hf Hf O O Hf Hf O O Hf O O Hf O O O Hf Hf O O O Hf O Hf O Hf O Ga Ga O Ga O O O Ga O O", "tags": "1110101011001010111000011000011000001001101011011110011011100010000111001111212221121112122211122121222212112221222121112112111221111221122122221111111111", "positions_angstrom": [[5.66, 9.999, 10.776], [10.38, 0.842, 10.047], [2.949, 9.52, 11.471], [9.895, 1.526, 5.963], [6.616, 2.478, 11.929], [2.95, 8.216, 5.241], [4.063, 6.365, 13.735], [3.954, 6.67, 8.666], [7.735, 3.327, 14.111], [0.741, 1.271, 11.376], [7.539, 0.433, 5.194], [5.524, 9.154, 5.166], [1.196, 6.799, 11.762], [8.316, 4.594, 7.606], [8.155, 9.12, 11.225], [4.426, 3.384, 8.489], [3.363, 2.355, 13.858], [7.222, 4.403, 8.743], [1.662, 2.306, 10.45], [0.412, 2.685, 6.506], [1.203, 8.597, 7.152], [1.874, 0.763, 8.13], [1.94, 2.366, 6.09], [7.197, 5.677, 9.73], [8.184, 5.976, 10.954], [10.326, 4.081, 5.941], [7.068, 9.426, 5.636], [8.041, 10.284, 8.236], [0.317, 2.795, 8.135], [5.402, 8.711, 9.807], [5.326, 6.744, 14.688], [9.375, 7.399, 7.186], [2.1, 6.208, 6.735], [9.219, 7.242, 5.569], [4.06, 9.236, 5.896], [2.875, 1.327, 6.94], [0.165, 1.814, 12.783], [3.12, 4.274, 8.16], [8.546, 5.795, 5.244], [6.815, 3.771, 12.881], [6.759, 9.649, 11.9], [1.636, 7.568, 5.962], [8.044, 7.513, 11.35], [5.764, 4.244, 8.136], [7.448, 3.079, 9.642], [6.21, 2.334, 10.387], [8.265, 1.59, 6.072], [4.1, 8.283, 8.943], [0.507, 6.633, 10.322], [4.753, 2.986, 10.034], [7.976, 9.669, 9.716], [0.289, 7.352, 5.036], [3.415, 0.221, 5.897], [9.708, 5.662, 10.549], [2.878, 8.838, 9.959], [9.588, 9.929, 7.9], [7.582, 0.782, 18.214], [6.101, 0.803, 9.909], [9.45, 9.682, 11.956], [7.849, 1.303, 7.65], [10.303, 8.498, 7.95], [2.657, 5.803, 8.21], [1.492, 5.876, 9.297], [7.112, 9.356, 7.268], [8.732, 4.411, 6.063], [4.313, 8.902, 7.447], [8.168, 8.371, 5.035], [0.941, 1.691, 9.097], [1.787, 0.133, 11.924], [0.013, 7.977, 9.493], [4.19, 2.051, 7.586], [7.878, 3.098, 5.57], [1.929, 1.082, 14.182], [0.67, 9.97, 14.506], [1.149, 5.596, 17.704], [7.055, 8.683, 17.331], [0.568, 4.249, 21.823], [7.518, 5.886, 18.21], [4.069, 4.249, 21.823], [0.569, 9.498, 21.824], [9.321, 1.84, 19.814], [4.139, 0.731, 18.167], [6.863, 6.686, 14.236], [7.569, 9.497, 21.823], [2.109, 6.979, 13.57], [5.764, 5.128, 17.653], [7.875, 10.454, 16.289], [4.07, 9.498, 21.823], [1.007, 4.341, 16.176], [5.82, 9.815, 20.004], [5.818, 1.842, 19.814], [9.32, 9.814, 20.003], [5.031, 8.158, 15.417], [1.68, 7.652, 15.368], [9.397, 2.284, 14.453], [2.318, 8.347, 21.394], [4.066, 7.058, 21.761], [9.451, 9.242, 16.466], [9.32, 3.098, 21.396], [9.906, 4.337, 14.856], [4.07, 5.683, 20.293], [7.571, 4.248, 21.824], [7.572, 7.056, 21.764], [4.071, 1.808, 21.77], [8.947, 7.614, 17.702], [2.319, 4.567, 20.005], [3.126, 8.599, 17.452], [0.648, 0.524, 18.073], [9.32, 4.562, 20.001], [5.82, 3.097, 21.397], [9.32, 8.347, 21.395], [0.806, 2.289, 15.245], [0.569, 7.056, 21.768], [4.071, 0.436, 20.298], [2.314, 7.093, 19.81], [2.944, 8.598, 12.762], [0.57, 1.807, 21.769], [4.002, 5.869, 18.215], [8.729, 5.995, 14.384], [1.142, 9.238, 16.441], [2.321, 1.845, 19.815], [0.493, 8.045, 17.936], [3.839, 4.108, 14.598], [2.319, 3.099, 21.398], [2.055, 5.008, 14.482], [9.079, 6.424, 16.224], [2.335, 1.764, 17.566], [5.821, 4.565, 20.005], [5.82, 7.091, 19.812], [5.049, 9.174, 17.044], [8.526, 0.281, 14.375], [0.622, 3.056, 17.759], [5.385, 4.242, 13.341], [7.571, 0.433, 20.296], [0.569, 5.684, 20.294], [5.178, 5.483, 15.773], [2.497, 0.404, 16.041], [7.57, 1.806, 21.766], [0.571, 0.435, 20.297], [5.845, 3.257, 17.299], [7.572, 5.682, 20.294], [9.323, 7.09, 19.812], [5.819, 8.348, 21.394], [2.321, 9.819, 20.006], [9.744, 1.865, 17.96], [2.298, 7.008, 17.919], [5.838, 0.344, 16.264], [9.641, 9.347, 13.728], [7.794, 5.008, 12.247], [4.284, 10.428, 11.488], [8.869, 1.818, 16.37], [5.851, 1.572, 17.844], [9.756, 7.497, 13.766], [2.933, 3.387, 16.463]]}, "run_times": ["melt and quench of 2 cells with the learned potential PET-MAD, 64 runs (154 atoms): 1,950 to 4,652 s each on 4 vCPUs (AMD EPYC, Intel Xeon).", "r²SCAN relaxation, 128 runs (154 atoms): 86 to 663 s each on 16 vCPUs (AMD EPYC, Intel Xeon).", "HSE06 single point, 4 runs (154 atoms): 330 to 685 s each on 16 vCPUs (AMD EPYC, Intel Xeon)."]}